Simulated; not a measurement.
{"formula": "CaSc4Sb5", "space_group": "Immm", "property": "plasma frequency and Fermi velocity", "method": {"name": "r²SCAN+rVV10", "program": "The DFT code and BoltzTraP2 26.3.1", "known_error": "In our tests on 28 metals, its plasma frequencies missed the measured ones by 13% in the median and were mostly too high, most of all in the magnets Fe and FeSn, at 1.7 and 2.6 times the measured."}, "notes": ["BoltzTraP2 interpolated the bands from 1104 irreducible k-points. The sums over the Fermi surface are at 300 K, without spin–orbit coupling. The plasma frequency is Drude's, unscreened. All electrons are taken to have one mean free path λ, which isn't calculated. Correlations that make electrons heavier are left out."], "structure": {"cell": {"a": 4.176, "b": 5.958, "c": 21.157}, "sites": [["Ca", "2a", 0, 0, 0], ["Sc", "4i", 0, 0, 0.2035], ["Sc", "4i", 0, 0, 0.4015], ["Sb", "2d", 0.5, 0, 0.5], ["Sb", "4j", 0.5, 0, 0.1092], ["Sb", "4j", 0.5, 0, 0.3017]], "relaxed_in": "r²SCAN+rVV10", "starting_structure": "a calculated one from the Alexandria database"}, "values": {"plasma_frequency_eV": 2.68, "rms_fermi_velocity_1e5_m_per_s": 5.61, "resistivity_times_mean_free_path_1e-16_ohm_m2": 40.7, "lowest_plasma_frequency_eV": 1.94, "highest_plasma_frequency_eV": 3.06, "resistivity_times_mean_free_path_along_best_axis_1e-16_ohm_m2": 31.8, "resistivity_times_mean_free_path_along_worst_axis_1e-16_ohm_m2": 72.4}, "ground_state": {"method": "r²SCAN+rVV10", "program": "dft", "energy_above_hull_meV_per_atom": 41, "magnetic_order": "none"}, "notes_on_the_results": {"notes": ["The plasma frequency is 3.06 eV along a, 2.90 along b and 1.94 along c, with a root mean square of 2.68. On their own k-mesh, these sums have 0.23 states per eV and atom at the Fermi level.", "The resistivity times λ is 31.8 × 10⁻¹⁶ Ω m² along a, 35.1 along b and 72.4 along c, with a harmonic mean of 40.7."]}, "run_times": {"this_property": ["r²SCAN+rVV10 single point with band energies, 7 runs (10 atoms, 160 k-points): from 8 s (bands at 65 k-points) to 35 s (bands at 1,104 k-points) on 16 vCPUs (AMD EPYC), summing to 2.5 min.", "BoltzTraP2, band interpolation and Boltzmann transport, 4 runs (10 atoms, 6 bands): from 3 s (65 irreducible k-points) to 6 s (1,104 irreducible k-points) on 4 vCPUs (AMD EPYC), summing to 16 s.", "Together these used 41 vCPU-minutes."]}}